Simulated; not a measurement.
{"formula": "TiVO4", "space_group": "Cm", "property": "surface energy and band edges", "of": {"face": "(2 0 -1)", "terminations": ["O, with Ti at 0.80 Å beneath it as cut", "O, with VO at 0.87 Å beneath it as cut"]}, "method": {"name": "r²SCAN+U (U = 1.4 eV on Ti and 1 eV on V) on a slab", "program": "dft"}, "notes": ["The cut breaks 5.1 Ti–O (1.93 Å) and 5.1 V–O (2.04 Å) bonds per nm², for the two new faces together.", "The slab's two sides differ, so its energy and stress are their means, and any pair of numbers is in the order of the terminations.", "With a U, the d or f electrons at a face may have several states, and no other was sought.", "The slab is bare and stoichiometric. A learned potential (PET-OMat) chose its cut.", "The remaining notes are on the crystal's structure and ground state.", "r²SCAN+U can choose the wrong magnetic order, or give one to a crystal that really has none.", "A U can give moments to a compound with one d electron that really has none, as it does the metal SrVO₃, and VO₂, whose ions really pair."], "caution": "Some of these results are doubtful; see the notes after them.", "values": {"mean_surface_energy_J_per_m2": null, "ionisation_energy_eV": null, "electron_affinity_eV": null}, "structure": {"cell": {"a": 10.226, "b": 3.829, "c": 3.694, "beta": 110.49}, "sites": [["Ti", "2a", 0, 0, 0], ["V", "2a", 0.263, 0, 0.7097], ["O", "2a", 0.0526, 0, 0.5463], ["O", "2a", 0.223, 0, 0.214], ["O", "2a", 0.4612, 0, 0.9515], ["O", "2a", 0.8012, 0, 0.7953]], "relaxed_in": "r²SCAN+U (U = 1.4 eV on Ti and 1 eV on V)", "starting_structure": "a calculated one from the Materials Project", "slab": {"atoms": 36, "thickness_A": 20.6, "surface_cell": {"a": 3.83, "b": 5.5, "gamma": 110.4}}}, "ground_state": {"method": "r²SCAN+U", "program": "dft", "energy_above_hull_meV_per_atom": 28, "magnetic_order": "ferromagnetic"}, "notes_on_the_results": {"notes": ["Those differ slightly, which adds to the error of any difference between the runs, and can by itself fail a check.", "As cut, the slab has an electric field inside, from a polar cut or from charge that passes between its sides, and it wasn't relaxed. Another termination of this face needn't have one. Such a field tilts a slab's levels, and makes its energy depend on its thickness. So its figures are unreliable, and none is given as a value.", "The remaining notes are on the crystal's structure and ground state.", "Another structure of this formula, one from Alexandria in space group C2/m, lies 23 meV per atom below the crystal."], "on_the_method": {"known_error": "None applies, since it gives no value."}}, "run_times": {"this_property": ["The learned potential PET-OMat, first guess at the structure, which DFT may not use (6 atoms): 11 s on 4 vCPUs (AMD EPYC).", "The learned potential PET-OMat, screening and relaxations of candidate slabs, 6 runs (at most 96 atoms): from 35 s (1 face) to 3.5 min (13 faces) on 16 vCPUs, summing to 7.9 min.", "r²SCAN+U single point, 21 runs (spin-polarised): from 11 s (6 atoms, 456 k-points) to 11 min (36 atoms, 225 k-points, cell with vacuum) on 16 vCPUs, summing to 56 min.", "r²SCAN+U single point, 5 runs (6 atoms, spin-polarised): from 22 s (8×8×8 k-mesh) to 32 s (480 k-points) on 4 vCPUs (AMD EPYC), summing to 2.2 min.", "r²SCAN+U single point (36 atoms, 64 k-points, spin-polarised, cell with vacuum): 12 min on 16 vCPUs (AMD EPYC).", "r²SCAN+U single point (36 atoms, 225 k-points, spin-polarised, cell with vacuum): 21 min on 32 vCPUs (AMD EPYC).", "r²SCAN+U relaxation in a fixed cell, 12 runs (spin-polarised): from 23 s (6 atoms, 432 k-points, 6 steps) to 7.9 min (36 atoms, 70 k-points, cell with vacuum, 11 steps) on 16 vCPUs (AMD EPYC), summing to 35 min.", "HSE06 single point with band energies (6 atoms, 108 k-points, bands at 5 k-points, spin-polarised): 19 s on 16 vCPUs (AMD EPYC).", "r²SCAN+U single point with band energies, 2 runs (6 atoms, bands at 1 k-point, spin-polarised): 10 s (108 k-points) and 15 s (256 k-points) on 4 vCPUs (AMD EPYC).", "r²SCAN+U single point with band energies (54 atoms, 24 k-points, bands at 26 k-points, spin-polarised, cell with vacuum): 2.5 min on 16 vCPUs (AMD EPYC).", "HSE06 single point, 2 runs (spin-polarised, cell with vacuum): 26 min (24 atoms, 24 k-points) and 43 min (36 atoms, 10 k-points) on 16 vCPUs (AMD EPYC).", "Together these used 60 vCPU-hours.", "These runs were for 6 cuts of its faces together."]}}